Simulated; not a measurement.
{"formula": "V5W4Ru", "space_group": "P4/mmm", "property": "plasma frequency and Fermi velocity", "method": {"name": "r²SCAN", "program": "The DFT code and BoltzTraP2 26.3.1", "known_error": "In our tests on 28 metals, its plasma frequencies missed the measured ones by 13% in the median and were mostly too high, most of all in the magnets Fe and FeSn, at 1.7 and 2.6 times the measured."}, "notes": ["BoltzTraP2 interpolated the bands from 904 irreducible k-points. The sums over the Fermi surface are at 300 K, without spin–orbit coupling. The plasma frequency is Drude's, unscreened. All electrons are taken to have one mean free path λ, which isn't calculated. Correlations that make electrons heavier are left out."], "values": {"plasma_frequency_eV": 5.81, "rms_fermi_velocity_1e5_m_per_s": 6.1, "resistivity_times_mean_free_path_1e-16_ohm_m2": 9.74, "lowest_plasma_frequency_eV": 5.0, "highest_plasma_frequency_eV": 6.18, "resistivity_times_mean_free_path_along_best_axis_1e-16_ohm_m2": 8.69, "resistivity_times_mean_free_path_along_worst_axis_1e-16_ohm_m2": 12.8}, "structure": {"cell": {"a": 3.047, "c": 15.311}, "sites": [["V", "1a", 0, 0, 0], ["V", "2g", 0, 0, 0.2023], ["V", "2g", 0, 0, 0.4019], ["W", "2h", 0.5, 0.5, 0.1007], ["W", "2h", 0.5, 0.5, 0.3024], ["Ru", "1d", 0.5, 0.5, 0.5]], "relaxed_in": "r²SCAN", "starting_structure": "a calculated one from the Alexandria database"}, "ground_state": {"method": "r²SCAN", "program": "dft", "energy_above_hull_meV_per_atom": 32, "magnetic_order": "none"}, "notes_on_the_results": {"notes": ["The plasma frequency is 6.18 eV in the ab plane and 5.00 along c, with a root mean square of 5.81. On their own k-mesh, these sums have 0.49 states per eV and atom at the Fermi level.", "The resistivity times λ is 8.69 × 10⁻¹⁶ Ω m² in the ab plane and 12.8 along c, with a harmonic mean of 9.74."]}, "run_times": {"this_property": ["r²SCAN single point with band energies (10 atoms, 324 k-points, bands at 63 k-points): 24 s on 4 vCPUs (Intel Xeon).", "r²SCAN single point with band energies, 6 runs (10 atoms, 324 k-points): from 8 s (bands at 144 k-points) to 17 s (bands at 366 k-points) on 16 vCPUs, summing to 75 s.", "BoltzTraP2, band interpolation and Boltzmann transport, 4 runs (10 atoms, 14 bands): from 9 s (63 irreducible k-points) to 17 s (904 irreducible k-points) on 4 vCPUs (Intel Xeon), summing to 47 s.", "Together these used 25 vCPU-minutes."]}}